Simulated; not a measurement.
{"formula": "In2NCl2", "space_group": "C2/m", "property": "relaxed structure and formation energy", "method": {"name": "r²SCAN+rVV10", "program": "dft", "known_error": "On crystals of molecules or chains in our tests, it missed measured formation enthalpies by 0.07 eV per atom and volumes by 3% on average. Its competing phases and elements may have used any of our builds. Put on one zero, their energies agreed within 0.13 meV per atom in nine of ten, but about one magnetic run in fifty ended in another state."}, "notes": ["DFT took every step of the relaxation. No distortion of lower symmetry was looked for, except any that an order of spins or orbitals brings, so the crystal may be unstable against one.", "The hull is built from a list of measured and predicted phases of these elements, in the same method. Most of those were relaxed by a learned potential and then loosely by DFT, which in a few left the potential's cell as it was.", "A label such as In1 counts that element's sites, in the structure's order.", "The formation energy is relative to fcc In, N₂ molecules and Cl₂ molecules.", "Our list of phases has no other structure of this formula, so none was compared.", "The gap in r²SCAN+rVV10 is typically 20 to 30% too narrow, by our tests."], "caution": "Some of these results are doubtful; see the notes after them.", "values": {"formation_energy_eV_per_atom": -0.753, "energy_above_hull_meV_per_atom": 97, "cohesive_energy_eV_per_atom": 3.3, "band_gap_eV": 1.3, "gap_is_direct": false, "least_direct_gap_eV": 1.46, "density_g_per_cm3": 3.84, "volume_Å3_per_atom": 27.19, "magnetic_order": "none", "dimensions_of_bonding": 1, "is_polar": false, "nearest_neighbours_Å": {"N–N": 1.1, "In–Cl": 2.66}, "neighbours": {"In1": "2 Cl at 2.89 Å (85° apart) and 1 In at 3.20 Å [1 more Cl at 3.47 Å]", "In2": "3 Cl (2 at 2.66 and 1 at 2.69 Å) and 3 In (1 at 3.20 and 2 at 3.44 Å)", "N": "1 N at 1.10 Å", "Cl1": "2 In at 2.66 Å (94° apart)", "Cl2": "3 In (1 at 2.69 and 2 at 2.89 Å)"}, "lowest_mixture_of_other_formulas": [{"formula": "InN", "space_group": "P6_3mc", "share_of_atoms": 0.4, "formation_energy_eV_per_atom": -0.151, "structure_is_from": "the Materials Project"}, {"formula": "InCl3", "space_group": "C2/m", "share_of_atoms": 0.333, "formation_energy_eV_per_atom": -1.461, "structure_is_by_analogy": true}, {"formula": "In7Cl9", "space_group": "Pa-3", "share_of_atoms": 0.267, "formation_energy_eV_per_atom": -1.137, "structure_is_from": "the Materials Project"}], "energy_above_that_mixture_meV_per_atom": 97, "lower_form_from_a_second_start": {"space_group": "C2/m", "cell": {"a": 14.668, "b": 4.039, "c": 10.073, "beta": 116.12}, "sites": [["In", "4i", 0.0977, 0, -0.0331], ["In", "4i", 0.2058, 0, 0.3183], ["N", "4i", 0.4641, -0.5, 0.5042], ["Cl", "4i", 0.2111, 0, 0.8214], ["Cl", "4i", 0.52, 0, 0.2265]]}}, "structure": {"cell": {"a": 17.684, "b": 3.896, "c": 8.013, "beta": 99.98}, "sites": [["In", "4i", 0.0923, 0, 0.179], ["In", "4i", 0.2729, 0, 0.1783], ["N", "4i", 0.4773, 0, 0.5386], ["Cl", "4i", 0.1764, 0, 0.6044], ["Cl", "4i", 0.4129, 0, 0.0883]], "relaxed_in": "r²SCAN+rVV10", "before_relaxation": {"source": "a calculated one from the Alexandria database", "space_group": "P-1", "cell": {"a": 4.253, "b": 7.967, "c": 11.271, "alpha": 102.85, "beta": 90.19, "gamma": 105.45}, "sites": [["In", "2i", 0.1257, 0.2474, 0.2118], ["In", "2i", 0.1673, 0.3355, 0.9302], ["N", "2i", 0.0238, 0.0549, 0.4753], ["Cl", "2i", 0.2381, 0.4804, 0.7341], ["Cl", "2i", 0.4475, 0.8929, 0.1636]]}}, "notes_on_the_results": {"notes": ["The crystal's relaxation began in space group P-1 with 10 atoms in the primitive cell, and ended within 0.03 Å of the higher symmetry of space group C2/m.", "Through its 2 Cl, In1 shares corners with 4 In (In–Cl–In 85 to 107°). Through its 3 Cl, In2 shares corners with 4 In (In–Cl–In 94 to 107°). That count leaves out N.", "The strongest bonds, judged by their lengths, form chains and separate N₂ groups, and the shortest contact between those is N–Cl at 3.27 Å.", "Started from a learned potential's guess instead, DFT relaxes the crystal into another form, with space group C2/m and 26.79 Å³ per atom, which is 4 meV per atom lower.", "Neighbours in that form: In1 has 3 Cl (1 at 2.66 and 2 at 2.81 Å) and 2 In at 3.18 and 3.21 Å [InCl₃, with angles of 88 and 92°; 2 more Cl at 3.35 Å]. In2 has 4 Cl (2 at 3.01 and 2 at 3.18 Å) and 1 In at 3.18 Å [InCl₄, all to one side, with angles of 79, 84, 85 and 140°]. N has 1 N at 1.09 Å. Cl1 has 3 In (1 at 2.66 and 2 at 3.01 Å). Cl2 has 4 In (2 at 2.81 and 2 at 3.18 Å, the nearest two 92° apart).", "In that form the strongest bonds, judged by their lengths, form layers and separate N₂ groups, and the shortest contact between those is N–Cl at 3.15 Å.", "The other values and the later notes are of the crystal, and not of that form.", "No moments survive from a start with parallel spins.", "The band gap is indirect, from a point near k = (0, 0.21, 0.48) to the zone-boundary point k = (0, 0, 0.5). The least direct gap lies at a point near k = (0, 0.13, 0.5). Here k is in the reciprocal axes of the conventional cell."]}, "run_times": {"relaxation_and_ground_state": ["The learned potential PET-MAD, first guess at the structure, which DFT may not use (10 atoms): 32 s on 4 vCPUs (AMD EPYC).", "r²SCAN+rVV10 single point, 2 runs (10 atoms, 30 k-points, spin-polarised): 8 s each on 16 vCPUs (Intel Xeon).", "r²SCAN+rVV10 relaxation, 7 runs (10 atoms): from 11 s (24 k-points, 7 steps) to 64 s (24 k-points, 20 steps) on 16 vCPUs (Intel Xeon), summing to 2.7 min.", "r²SCAN+rVV10 single point with band energies, 3 runs (10 atoms, 36 k-points): from 5 s (bands at 40 k-points) to 9 s (bands at 157 k-points) on 16 vCPUs (Intel Xeon), summing to 21 s.", "Together these used 56 vCPU-minutes."]}}